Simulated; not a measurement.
{"property": "hyperfine couplings of a paramagnetic defect, as ESR and ENDOR would see them", "host": "α-quartz SiO₂", "formula": "SiO2", "defect": "B on a site of Si next to Hf on a site of Si", "symbol": "B_Si–Hf_Si", "charge": 0, "spin_S": "1/2", "method": "Every coupling is calculated by DFT, and not measured, in the plane-wave PAW program VASP 6.6.1 (a patched build), with the tensors as in Szász, Hornos, Marsman and Gali (Phys. Rev. B 88, 075202). Each is under its method's name: the screened hybrid HSE06; DD-PBE0, an unscreened hybrid with a share of 1/ε∞ = 0.417 of exact exchange (with ε∞ from r²SCAN in our DFT code); the meta-GGA r²SCAN; or the GGA PBEsol. With less exact exchange a trapped carrier tends to spread further. The cell has 144 sites, on r²SCAN's lattice from our DFT code, with the Γ point alone, a cutoff of 400 eV and the PAW files B, Hf_sv, O and Si_GW. The starting structure and the spin came from an earlier search over sites, shapes and spins, in r²SCAN and HSE06 in our DFT code. HSE06 relaxed it at that spin, aiming at forces under 0.05 eV/Å. Each method was then made self-consistent at that one structure and spin, from HSE06's orbitals. The contact term includes VASP's perturbative term for the core's polarisation at B and O, which VASP finds with a GGA's potential in every method. It leaves out the frozen core's polarisation at Hf and Si. No quadrupole coupling is given for Hf, as the field gradient there depends too much on the PAW file or on spin–orbit coupling. The calculation is scalar-relativistic, with no spin–orbit coupling, and so has no g shift and no orbital term. It has no vibrations either. Nuclear spins, moments and abundances are from EasySpin's table, after Stone (IAEA INDC(NDS)-0658 and 0650).", "lab_check": "For nuclei other than transition-metal guests' own, the method passed its check against 73 measured couplings of 45 centres: HSE06's median error in a coupling's size was 7%, with 65 within 30%. DD-PBE0's was 7%, r²SCAN's 10% and PBEsol's 19%. HSE06's median error in 16 measured quadrupole couplings' sizes was 8%, and 58 of 71 centres had the point group of their source's model. Signs weren't checked, and many of the measured values were read from abstracts or from others' tables. Another 8 measured centres have no finished calculation.", "known_error": "In tests in HSE06 on a few centres, the largest coupling of the atom with the most spin changed by up to 7% in a cell twice as large (5 centres, in SiC, AlN, Si₃N₄ and HfO₂), by up to 3% with a higher cutoff and finer grids (9 centres), and by under 1% when relaxed further (10). In the first two of those tests, weaker couplings changed by up to 11% and 6%. All of those were at the Γ point. For five more centres in smaller cells of InGaZnO₄, In₂O₃ and ZnO, three of them at a mean-value point, the higher cutoff and finer grids changed none by over 4%. In narrower gaps the spin reaches further, and the errors are larger: for Se⁺ in Si, in PBEsol, 512 sites on a mesh changed the nearest Si's coupling by about 20%, and a weaker one by over a factor of two. Each PAW file was tested on a few small radicals or free ions, against all-electron X2C in PySCF in the same functional, with the coupling's operator by our own code. Each isotope below has VASP's error in a for the worst test with s-like spin, and for the worst with pure p or d spin, whose a comes from polarisation alone, where there was such a test. Those errors are percentages of the all-electron HSE06 value, and a positive one lies on the side away from zero. With p or d spin, much of r²SCAN's and PBEsol's difference from HSE06 in a is this error in the core's treatment, so b and the atoms' spins compare the functionals more fairly. The field gradients weren't tested in that way. Quadrupole couplings of B, Zn, Ga, Ge and In may be somewhat off. Searching 61 defects again, with three times the random moves, found a lower state at 7 of their 183 stable charges (4%).", "definitions": "Couplings are for H = S·A·I, with the state's whole spin S, and include the sign of the isotope's magnetic moment. The isotropic part a is the contact term. The axial part b is half of the dipolar principal value of largest size, so an axial tensor has a + 2b along its axis and a − b across it. At g = 2, 28.0 MHz splits a line by 1 mT. Vzz is the electric field gradient's principal value of largest size, and η is |Vxx − Vyy|/|Vzz|. In the methods other than HSE06, b and Vzz are from the principal values whose axes lie nearest to HSE06's. An atom's spin is the net spin, in electrons, of all the space that is nearer to it than to any other atom, so a vacancy's is shared among its neighbours. The parts by angular momentum are those within its PAW sphere, which misses much of a diffuse orbital and can take in some of a neighbour's. Places are in Å from the defect's middle. They and the axes are in the Cartesian frame of the primitive cell below. A small v is a vacancy.", "structure_in_HSE06": {"in_words": "One B lies on a 4-fold site of Si, with 4 O at 1.40 to 1.49 Å. One Hf lies 0.33 Å from a 4-fold site of Si, with 4 O at 1.90 to 2.03 Å. Those two atoms are 2.98 Å apart.", "atoms_as_element_x_y_z_spin": ["B -0.48 1.06 0.93 -0.01", "Hf 0.48 -1.06 -0.93 0.00", "O -1.22 0.90 2.10 0.01", "O 0.94 0.93 1.14 0.00", "O -0.93 0.17 -0.15 0.57", "O -0.76 2.24 0.05 0.41", "O 1.61 -0.49 -2.35 0.01", "O 1.64 -1.92 0.31 0.00", "O -0.50 -2.47 -1.78 0.00"]}, "spin_on_all_atoms_by_element": {"HSE06": {"B": -0.01, "Hf": 0.0, "O": 1.01, "Si": 0.0}, "DD-PBE0": {"B": -0.02, "Hf": 0.0, "O": 1.02, "Si": 0.0}, "r²SCAN": {"B": -0.01, "Hf": 0.0, "O": 1.01, "Si": 0.0}, "PBEsol": {"B": -0.01, "Hf": 0.01, "O": 1.0, "Si": 0.0}}, "isotopes": {"¹¹B": {"I": "3/2", "γ/2π_MHz/T": 13.663, "Q_barn": 0.04059, "natural_abundance_percent": 80.1, "tests_on_radicals": {"with s-like spin": {"all_electron_a_in_HSE06_MHz": 375, "VASP's_error_percent": {"HSE06": 1, "r²SCAN": 2, "PBEsol": 4}}, "with pure p spin": {"all_electron_a_in_HSE06_MHz": -22.0, "VASP's_error_percent": {"HSE06": 99, "r²SCAN": -81, "PBEsol": 5}}, "VASP's_error_in_b_in_HSE06_percent": 2}}, "¹⁷⁷Hf": {"I": "7/2", "γ/2π_MHz/T": 1.728, "Q_barn": 3.37, "natural_abundance_percent": 18.6, "tests_on_radicals": {"with pure d spin": "none", "with s-like spin": {"all_electron_a_in_HSE06_MHz": 511, "VASP's_error_percent": {"HSE06": 10, "r²SCAN": 10, "PBEsol": 12}}, "VASP's_error_in_b_in_HSE06_percent": -7}}, "¹⁷O": {"I": "5/2", "γ/2π_MHz/T": -5.774, "Q_barn": -0.0256, "natural_abundance_percent": 0.038, "tests_on_radicals": {"with s-like spin": {"all_electron_a_in_HSE06_MHz": -275, "VASP's_error_percent": {"HSE06": 3, "r²SCAN": 15, "PBEsol": 6}}, "with pure p spin": {"all_electron_a_in_HSE06_MHz": -58.8, "VASP's_error_percent": {"HSE06": 5, "r²SCAN": 69, "PBEsol": 19}}, "VASP's_error_in_b_in_HSE06_percent": 2}}, "²⁹Si": {"I": "1/2", "γ/2π_MHz/T": -8.465, "natural_abundance_percent": 4.6832, "tests_on_radicals": {"with s-like spin": {"all_electron_a_in_HSE06_MHz": -416, "VASP's_error_percent": {"HSE06": 1, "r²SCAN": -5, "PBEsol": 2}}, "with pure p spin": {"all_electron_a_in_HSE06_MHz": -145, "VASP's_error_percent": {"HSE06": 3, "r²SCAN": -15, "PBEsol": 8}}, "VASP's_error_in_b_in_HSE06_percent": -1}}}, "about_the_shells": "No symmetry was imposed on the runs. The approximate point group has those of the crystal's operations that keep the nearby atoms within 0.07 Å (0.2 Å in a flexible network, if its bonds match), and the main spins and their couplings within 15%, in HSE06 or on a mesh if one was run. Spins and tensors are averaged over it, since the supercell and its k-point often have less symmetry than the defect. Where they split like nuclei by more than that, the group found is too low. A shell is the nuclei of one element that lie about as far from the defect's middle and whose principal values match within about 5% of the largest, by symmetry or by chance. Its values are their mean, and its place, neighbours and axis are those of one of them. Only the defect's own atoms, those with the most spin and the most strongly coupled are given, and none that lies nearly as close to the defect's image in the next cell. The values are for one frozen structure, whose spin can be gathered on fewer atoms than ESR finds. A real centre that hops or tunnels between like distortions shows their average, and one on another of the host's sites may differ.", "approximate_point_group": "C1", "shells": [{"nucleus": "¹¹B", "count": 1, "role": "the defect's own", "place_Å": "-0.48 1.06 0.93", "from_the_nearest_atom_with_the_most_spin_Å": 1.48, "neighbours": "4 O at 1.40 to 1.49 Å", "spin_on_each_atom": {"HSE06": -0.015, "DD-PBE0": -0.019, "r²SCAN": -0.015, "PBEsol": -0.009}, "spin_in_its_sphere_in_HSE06": {"s": -0.005, "p": -0.011}, "isotropic_a_MHz": {"HSE06": -21.1, "DD-PBE0": -25.3, "r²SCAN": -21.6, "PBEsol": -15.5}, "core's_part_of_a_in_HSE06_MHz": 1.47, "axial_b_MHz": {"HSE06": -2.79, "DD-PBE0": -2.78, "r²SCAN": -2.63, "PBEsol": -2.63}, "principal_values_in_HSE06_MHz": [-26.7, -19.5, -17.2], "axis_of_b_in_HSE06": "0.95 -0.05 -0.32", "quadrupole_coupling_eQVzz/h_MHz": {"HSE06": 1.1, "DD-PBE0": 1.15, "r²SCAN": 1.1, "PBEsol": 0.97}, "η_in_HSE06": 0.56}, {"nucleus": "¹⁷⁷Hf", "count": 1, "role": "the defect's own", "place_Å": "0.48 -1.06 -0.93", "from_the_nearest_atom_with_the_most_spin_Å": 2.03, "neighbours": "4 O at 1.90 to 2.03 Å", "spin_on_each_atom": {"HSE06": 0.004, "DD-PBE0": 0.003, "r²SCAN": 0.003, "PBEsol": 0.006}, "spin_in_its_sphere_in_HSE06": {"p": 0.002, "d": -0.001}, "isotropic_a_MHz": {"HSE06": -2.34, "DD-PBE0": -4.16, "r²SCAN": -3.29, "PBEsol": -3.03}, "axial_b_MHz": {"HSE06": 4.89, "DD-PBE0": 4.93, "r²SCAN": 4.85, "PBEsol": 4.8}, "principal_values_in_HSE06_MHz": [-7.8, 7.43, -6.65], "axis_of_b_in_HSE06": "-0.65 -0.28 0.70"}, {"nucleus": "¹⁷O", "count": 1, "role": "the one with the most spin in HSE06", "place_Å": "-0.93 0.17 -0.15", "neighbours": "1 B at 1.48 Å and 1 Hf at 2.03 Å", "spin_on_each_atom": {"HSE06": 0.572, "DD-PBE0": 0.615, "r²SCAN": 0.549, "PBEsol": 0.505}, "spin_in_its_sphere_in_HSE06": {"s": 0.011, "p": 0.471}, "isotropic_a_MHz": {"HSE06": -57.0, "DD-PBE0": -71.2, "r²SCAN": -83.3, "PBEsol": -33.6}, "core's_part_of_a_in_HSE06_MHz": 76.1, "axial_b_MHz": {"HSE06": -90.1, "DD-PBE0": -97.3, "r²SCAN": -86.4, "PBEsol": -77.1}, "principal_values_in_HSE06_MHz": [-237, 33.3, 32.8], "axis_of_b_in_HSE06": "0.10 0.90 -0.43", "quadrupole_coupling_eQVzz/h_MHz": {"HSE06": -9.27, "DD-PBE0": -10.2, "r²SCAN": -8.73, "PBEsol": -7.59}, "η_in_HSE06": 0.58}, {"nucleus": "¹⁷O", "count": 1, "place_Å": "-0.76 2.24 0.05", "from_the_nearest_atom_with_the_most_spin_Å": 2.09, "neighbours": "1 B at 1.49 Å and 1 Si at 1.65 Å", "spin_on_each_atom": {"HSE06": 0.409, "DD-PBE0": 0.389, "r²SCAN": 0.408, "PBEsol": 0.398}, "spin_in_its_sphere_in_HSE06": {"s": 0.008, "p": 0.35}, "isotropic_a_MHz": {"HSE06": -36.7, "DD-PBE0": -47.1, "r²SCAN": -56.7, "PBEsol": -20.1}, "core's_part_of_a_in_HSE06_MHz": 57.9, "axial_b_MHz": {"HSE06": -68.9, "DD-PBE0": -66.9, "r²SCAN": -68.3, "PBEsol": -64.1}, "principal_values_in_HSE06_MHz": [-174, 32.4, 32.0], "axis_of_b_in_HSE06": "0.07 0.88 0.47", "quadrupole_coupling_eQVzz/h_MHz": {"HSE06": 8.13, "DD-PBE0": 8.03, "r²SCAN": 7.9, "PBEsol": 7.64}, "η_in_HSE06": 0.45}, {"nucleus": "²⁹Si", "count": 1, "place_Å": "-1.74 2.93 -1.07", "from_the_nearest_atom_with_the_most_spin_Å": 3.02, "neighbours": "4 O at 1.60 to 1.65 Å", "spin_on_each_atom": {"HSE06": -0.001, "DD-PBE0": -0.002, "r²SCAN": -0.001, "PBEsol": 0.001}, "spin_in_its_sphere_in_HSE06": {"s": -0.002, "p": -0.003, "d": 0.002}, "isotropic_a_MHz": {"HSE06": 14.0, "DD-PBE0": 15.6, "r²SCAN": 14.8, "PBEsol": 11.1}, "axial_b_MHz": {"HSE06": -0.61, "DD-PBE0": -0.45, "r²SCAN": -0.62, "PBEsol": -0.76}, "principal_values_in_HSE06_MHz": [15.2, 14.1, 12.8]}, {"nucleus": "²⁹Si", "count": 1, "place_Å": "2.17 0.87 -2.99", "from_the_nearest_atom_with_the_most_spin_Å": 4.26, "neighbours": "4 O at 1.60 to 1.61 Å", "spin_on_each_atom": {"HSE06": 0.001, "DD-PBE0": 0.0, "r²SCAN": 0.001, "PBEsol": 0.001}, "isotropic_a_MHz": {"HSE06": -1.4, "DD-PBE0": -1.15, "r²SCAN": -1.64, "PBEsol": -1.74}, "axial_b_MHz": {"HSE06": -0.23, "DD-PBE0": -0.21, "r²SCAN": -0.26, "PBEsol": -0.28}, "principal_values_in_HSE06_MHz": [-1.86, -1.32, -1.02], "axis_of_b_in_HSE06": "0.59 0.55 -0.59"}, {"nucleus": "²⁹Si", "count": 1, "place_Å": "1.97 0.72 2.38", "from_the_nearest_atom_with_the_most_spin_Å": 3.89, "neighbours": "4 O at 1.61 to 1.63 Å", "spin_on_each_atom": {"HSE06": -0.001, "DD-PBE0": -0.001, "r²SCAN": -0.001, "PBEsol": -0.001}, "isotropic_a_MHz": {"HSE06": 1.41, "DD-PBE0": 1.5, "r²SCAN": 1.57, "PBEsol": 1.3}, "axial_b_MHz": {"HSE06": -0.16, "DD-PBE0": -0.15, "r²SCAN": -0.15, "PBEsol": -0.17}, "principal_values_in_HSE06_MHz": [1.58, 1.56, 1.09], "axis_of_b_in_HSE06": "0.76 0.02 0.65"}, {"nucleus": "²⁹Si", "count": 1, "place_Å": "-2.75 0.90 2.56", "from_the_nearest_atom_with_the_most_spin_Å": 3.35, "neighbours": "4 O at 1.60 to 1.62 Å", "spin_on_each_atom": {"HSE06": 0.0, "DD-PBE0": 0.0, "r²SCAN": 0.0, "PBEsol": 0.0}, "isotropic_a_MHz": {"HSE06": 0.59, "DD-PBE0": 0.49, "r²SCAN": 0.89, "PBEsol": 1.04}, "axial_b_MHz": {"HSE06": -0.31, "DD-PBE0": -0.31, "r²SCAN": -0.3, "PBEsol": -0.3}, "principal_values_in_HSE06_MHz": [0.96, 0.83, -0.03], "axis_of_b_in_HSE06": "-0.59 0.01 0.81"}], "agreement_between_methods": {"about": "Each is against HSE06. The overlap is 1 − Σ|s − s′|/Σ(|s| + |s′|) over all atoms, and is 1 where their spins are the same. The counts and the mean are over the shells above that have a principal value of 5 MHz or more in HSE06, and the mean is of the changes' sizes, in the principal value whose axis lies nearest to that of HSE06's largest.", "DD-PBE0": {"overlap_of_the_atoms'_spins": 0.96, "shells_with_the_same_sign_of_a": "5 of 5", "same_strongest_shell": true, "mean_change_in_the_largest_principal_value_percent": 13}, "r²SCAN": {"overlap_of_the_atoms'_spins": 0.97, "shells_with_the_same_sign_of_a": "5 of 5", "same_strongest_shell": true, "mean_change_in_the_largest_principal_value_percent": 7}, "PBEsol": {"overlap_of_the_atoms'_spins": 0.92, "shells_with_the_same_sign_of_a": "5 of 5", "same_strongest_shell": true, "mean_change_in_the_largest_principal_value_percent": 16}}, "host_crystal": {"space_group": "P3_221", "primitive_cell_Å": ["4.9192 0.0000 0.0000", "-2.4596 4.2602 0.0000", "0.0000 0.0000 5.4160"], "supercell_matrix": [[-2, 1, 0], [-2, -3, 0], [2, 1, 2]], "nearest_image_Å": 13}, "run_times": ["a rough start in PBEsol or PBEsol+U, an HSE06 relaxation, and the couplings in HSE06 and then in the three other methods, in VASP (144 atoms): 4,891 s on 16 vCPUs (Intel Xeon)."]}